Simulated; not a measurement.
{"formula": "Ce2SiO4Se", "space_group": "Pbcm", "property": "band gap", "method": {"name": "HSE06, without phonons or spin–orbit coupling", "program": "dft", "known_error": "We have no test on such magnets, and in our tests on 44 magnetic insulators of 3d metals HSE06 missed the measured gap by 0.7 eV on average."}, "notes": ["The least direct gap is taken within one spin.", "Coordinates of k are in the reciprocal axes of the conventional cell.", "The remaining notes are on the crystal's structure and ground state.", "r²SCAN+U can choose the wrong magnetic order, or give one to a crystal that really has none."], "caution": "The crystal's structure or ground state is in some doubt; see the notes after the results.", "structure": {"cell": {"a": 6.251, "b": 7.281, "c": 11.154}, "sites": [["Ce", "4c", 0.106, 0.25, 0], ["Ce", "4d", 0.3741, 0.5357, 0.25], ["Si", "4c", 0.611, 0.25, 0], ["O", "8e", 0.2329, 0.5775, 0.0325], ["O", "8e", 0.4515, 0.2324, 0.6162], ["Se", "4d", 0.0797, 0.8956, 0.25]], "relaxed_in": "r²SCAN+U (U = 1 eV on Ce)", "starting_structure": "a measured one from the Crystallography Open Database"}, "values": {"band_gap_eV": 3.45, "gap_type": "indirect", "valence_top_at": "Γ", "conduction_bottom_at": "zone-boundary point k = (0.5, 0, 0)", "least_direct_gap_eV": 3.54, "least_direct_gap_at": "zone-boundary point k = (0.5, 0, 0)", "sizes_of_the_largest_moments_within_atomic_spheres_μB": {"Ce": 0.96}}, "ground_state": {"method": "r²SCAN+U", "program": "dft", "energy_above_hull_meV_per_atom": 0, "band_gap_eV": 1.69, "magnetic_order": "ferromagnetic", "kind_of_order_is_decided_in_this_method": false}, "notes_on_the_results": {"notes": ["Both edges belong to the majority spin.", "The remaining notes are on the crystal's structure and ground state.", "The magnetic order is undecided, since the lowest states are too close to rank with confidence.", "An order of the f orbitals shifts atoms by up to 0.06 Å, which is averaged out in the structure that is given."]}, "run_times": {"this_property": ["HSE06 single point with band energies (32 atoms, 18 k-points, bands at 6 k-points, spin-polarised): 88 min on 16 vCPUs (AMD EPYC)."]}}